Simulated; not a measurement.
{"formula": "C6H4Cl2CuN2S", "space_group": "P2_1/m", "property": "Bader charges", "method": {"name": "r²SCAN+rVV10, with Bader's analysis of the density", "program": "our DFT code", "known_error": "In our tests on over 100 crystals, our DFT code's and VASP's mean charges of an element differed by 0.01 e in the median, and by about 0.3 e at most, in perchlorates, where our DFT code's match a calculation with all the electrons."}, "notes": ["Sites are numbered by element in the order of the structure's list, and are given only where an element's atoms differ by 0.05 e or more.", "A Bader charge is not an oxidation state: in a salt it's usually smaller, and in an alloy it also counts how the atoms share the space.", "Our own script averages the atoms' charges, and gives any maximum of the density on a bond between two like atoms of a non-metal or metalloid to those atoms.", "The remaining notes are on the crystal's structure and ground state.", "r²SCAN binds monovalent Cu in halides too weakly against divalent Cu and the metal, by 0.3 to 0.5 eV for each Cu atom in our tests against measurement. So it makes the real CuCl, CuBr and CuI unstable, and halides with less Cu too stable.", "Without a U, the gap in r²SCAN+rVV10 of a compound with moments on an open d shell can be several times too narrow.", "r²SCAN+rVV10 can choose the wrong magnetic order, or give one to a crystal that really has none."], "structure": {"cell": {"a": 3.681, "b": 12.391, "c": 8.694, "beta": 98.87}, "sites": [["Cu", "2a", 0, 0, 0], ["C", "4f", 0.0033, 0.1342, 0.6321], ["C", "4f", 0.0316, 0.692, 0.2315], ["C", "4f", 0.0471, 0.1928, 0.5026], ["N", "4f", 0.0638, 0.6516, 0.0898], ["H", "4f", -0.0015, 0.0471, 0.6329], ["H", "4f", 0.083, 0.1511, 0.3965], ["S", "2e", 0.9037, 0.25, 0.0304], ["Cl", "4f", 0.4642, 0.0607, 0.1831]], "relaxed_in": "r²SCAN+rVV10", "starting_structure": "a measured one from the Crystallography Open Database"}, "values": {"mean_charges_e": {"Cu": 1.08, "C": 0.16, "N": -1.36, "H": 0.1, "S": 1.51, "Cl": -0.62}, "charges_of_unlike_sites_e": {"C1": 0.02, "C2": 0.48, "C3": -0.02}, "mean_basin_volumes_Å3": {"Cu": 10.4, "C": 10.4, "N": 12.3, "H": 5.8, "S": 17.6, "Cl": 27.9}}, "ground_state": {"method": "r²SCAN+rVV10", "program": "our DFT code", "energy_above_hull_meV_per_atom": 264, "magnetic_order": "antiferromagnetic"}, "run_times": {"this_property": ["Our DFT code, r²SCAN+rVV10 single point with Bader charges (32 atoms, 96 k-points, spin-polarised): 71 s on 16 vCPUs (AMD EPYC)."]}}